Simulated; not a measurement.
{"material": "amorphous PrYO₃ on 4H-SiC", "family": "amorphous insulators on GaN and silicon carbide", "design": {"channel": "4H-SiC", "host": "Y", "guest": "Pr", "share": 0.5, "nitrogen": 0}, "what": "one cell of amorphous PrYO₃", "formula": "Pr19Y19O57", "method": "Quenched from the melt with the learned potential PET-MAD, which also gave the vibrations, and relaxed with its cell in r²SCAN (our DFT code). The gap with vibrations is from one snapshot, so its difference from the gap at rest is noisy. A gap is at Γ. It passes over one filled level for every 20 anions, and up to as many empty ones that are spread over fewer than ten atoms. The optical permittivity is from r²SCAN in VASP.", "check_against_measurements": {"summary": "Barriers for holes were compared with 18 photoemission values from three groups, mostly of simple oxides on GaN. A change of insulator within one group's values was 0.63 eV off, against 1.03 eV for predicting no change, but among the metal oxides alone it was hardly better than predicting no change. Barriers for electrons failed the same check (1.6 eV off, no better than no change), and oxynitrides, the interface's own dipole and the other properties are unchecked.", "properties": {"barrier for holes": {"bar": "missed, with an error in a change of 0.63 eV, where 0.5 was allowed and predicting no change gives 1.03", "least_change_taken_as_resolved": "0.65 eV"}}, "failed": {"barrier for electrons": "an error in a change of 1.63 eV, against a bar of 0.50 and 1.60 for predicting no change"}}, "known_limit": "Against 12 measured cases on GaN and SiC, ten of this method's conduction edges were within about 0.8 eV, as often high as low. MgO's was about 3 eV too low, and that of an oxide of Al and Ti 1.5 eV too high. So a change in the barrier for electrons between insulators was no better than predicting none. Where our DFT code holds a lanthanide's 4f shell in the core, it uses pslibrary's PAW files with an added f projector. That projector was set by agreement with VASP, so a repeat in VASP isn't wholly independent.", "caveats": ["The learned potential treated Pr as La. DFT has Pr with its 4f shell in the core, so the edges leave out any 4f levels.", "By our own rule, a cell is partly crystallised if its cations' strongest Bragg peak is over half a perfect crystal's. Glassy ones have 0.15 to 0.4 of it, and some lie between.", "The hybrid's gaps of these glasses can miss those of real films by about 2 eV either way. Silica's is 9.9 eV against a measured 8.9 (Afanas'ev and Stesmans, 2000), and MgO's barriers on GaN are 2.3 eV for holes and 0.1 for electrons, against a measured 1.2 and 2.8 (Supardan and colleagues, 2019)."], "quench_ps": 13.8, "partly_crystallised": false, "density_g_cm3": 5.558, "optical_permittivity_zz": 3.885, "gap_ev": {"r2scan": 3.852, "hse06": 4.789, "dielectric_dependent_pbe0": 5.587, "dielectric_dependent_pbe0_with_vibrations": 5.499}, "cations": {"Pr": {"anions_around": 6.263, "median_bond_angstrom": 2.436}, "Y": {"anions_around": 5.842, "median_bond_angstrom": 2.269}}, "largest_force_left_ev_angstrom": 0.046, "structure_from_learned_potential": {"lattice_angstrom": [[11.716, 0.0, 0.0], [0.0, 11.716, 0.0], [0.0, 0.0, 11.716]], "sites_fractional": [["Y", 0.6813, 0.9407, 0.9333], ["Pr", 0.9775, 0.7548, 0.4213], ["O", 0.8817, 0.7097, 0.2491], ["Pr", 0.6677, 0.16, 0.5118], ["O", 0.0068, 0.9052, 0.5449], ["O", 0.9895, 0.8333, 0.7986], ["O", 0.9642, 0.096, 0.0813], ["Pr", 0.3079, 0.139, 0.4913], ["O", 0.9762, 0.4217, 0.0211], ["Y", 0.8041, 0.079, 0.2059], ["O", 0.8581, 0.1043, 0.5619], ["O", 0.9037, 0.2816, 0.8386], ["Pr", 0.4659, 0.9116, 0.7018], ["O", 0.8138, 0.0377, 0.8388], ["O", 0.2567, 0.8009, 0.7193], ["O", 0.1175, 0.7713, 0.2714], ["O", 0.133, 0.9187, 0.0347], ["O", 0.8381, 0.5708, 0.4837], ["O", 0.1587, 0.2643, 0.0898], ["Y", 0.8487, 0.7248, 0.8842], ["Pr", 0.6587, 0.6215, 0.618], ["O", 0.4036, 0.333, 0.859], ["Y", 0.1454, 0.9558, 0.6726], ["O", 0.5852, 0.7628, 0.2876], ["Y", 0.4446, 0.6411, 0.2889], ["O", 0.2982, 0.6968, 0.9675], ["Y", 0.9993, 0.0599, 0.4234], ["O", 0.0044, 0.4364, 0.2762], ["O", 0.9272, 0.9503, 0.2873], ["Y", 0.7255, 0.6553, 0.3414], ["Pr", 0.3379, 0.6289, 0.6019], ["Y", 0.2781, 0.8647, 0.3369], ["Y", 0.9159, 0.5587, 0.1416], ["Y", 0.9808, 0.8363, 0.1471], ["O", 0.1179, 0.1248, 0.5584], ["O", 0.8157, 0.5888, 0.7432], ["O", 0.492, 0.2667, 0.0986], ["Pr", 0.3442, 0.8761, 0.0159], ["O", 0.7655, 0.4942, 0.2484], ["O", 0.3413, 0.7234, 0.4266], ["O", 0.7927, 0.5858, 0.0021], ["Pr", 0.4889, 0.383, 0.4469], ["Pr", 0.3245, 0.3691, 0.1647], ["Y", 0.1452, 0.4749, 0.4134], ["O", 0.306, 0.453, 0.5019], ["O", 0.668, 0.0346, 0.34], ["O", 0.571, 0.5638, 0.4231], ["Pr", 0.4097, 0.5299, 0.8992], ["O", 0.6255, 0.9837, 0.5935], ["O", 0.3438, 0.7754, 0.1867], ["O", 0.6742, 0.3749, 0.9009], ["O", 0.083, 0.0827, 0.7941], ["O", 0.7113, 0.8113, 0.7942], ["Y", 0.5632, 0.3339, 0.7342], ["Y", 0.9623, 0.5373, 0.6263], ["Y", 0.9812, 0.9928, 0.9182], ["O", 0.5127, 0.7586, 0.5947], ["O", 0.2597, 0.5292, 0.2683], ["O", 0.0251, 0.516, 0.8052], ["O", 0.8443, 0.8671, 0.0118], ["O", 0.0948, 0.6184, 0.5226], ["Pr", 0.162, 0.0789, 0.1535], ["Y", 0.2057, 0.6474, 0.1328], ["Pr", 0.4475, 0.1602, 0.9394], ["Pr", 0.6425, 0.4027, 0.12], ["Y", 0.9747, 0.2882, 0.1508], ["O", 0.4233, 0.9884, 0.3876], ["O", 0.3544, 0.0557, 0.1067], ["O", 0.3719, 0.2514, 0.3265], ["O", 0.2393, 0.4846, 0.0199], ["O", 0.1758, 0.0315, 0.3455], ["O", 0.4825, 0.2354, 0.5789], ["O", 0.037, 0.6778, 0.0462], ["O", 0.7928, 0.2643, 0.1076], ["Pr", 0.1434, 0.6907, 0.8433], ["Pr", 0.1325, 0.3809, 0.9065], ["Pr", 0.813, 0.9188, 0.6479], ["Y", 0.8442, 0.456, 0.8786], ["O", 0.2637, 0.5477, 0.7786], ["O", 0.6638, 0.0693, 0.0671], ["O", 0.9138, 0.1979, 0.3159], ["O", 0.5992, 0.1646, 0.8238], ["O", 0.5101, 0.5206, 0.7099], ["O", 0.001, 0.3794, 0.5399], ["Pr", 0.5097, 0.1203, 0.2412], ["Pr", 0.9786, 0.2145, 0.6714], ["O", 0.63, 0.2798, 0.3363], ["Pr", 0.8309, 0.3799, 0.4017], ["O", 0.4908, 0.941, 0.9022], ["Y", 0.756, 0.2003, 0.9282], ["Y", 0.5851, 0.8829, 0.4301], ["O", 0.7546, 0.7912, 0.4881], ["O", 0.6923, 0.3546, 0.5834], ["O", 0.3193, 0.02, 0.644], ["O", 0.4747, 0.5137, 0.143]]}, "structure_after_r2scan": {"lattice_angstrom": [[11.345, -0.206, 0.017], [-0.206, 12.143, 0.041], [0.017, 0.041, 11.451]], "sites_fractional": [["Y", 0.6501, 0.983, 0.8933], ["Pr", 0.9895, 0.7286, 0.4363], ["O", 0.8893, 0.7072, 0.2617], ["Pr", 0.6606, 0.1339, 0.5115], ["O", 0.0035, 0.8947, 0.5289], ["O", 0.9702, 0.8295, 0.7944], ["O", 0.9516, 0.1269, 0.0455], ["Pr", 0.3078, 0.1387, 0.4829], ["O", 0.9729, 0.4343, 0.0263], ["Y", 0.8101, 0.0809, 0.1885], ["O", 0.8532, 0.0742, 0.551], ["O", 0.9241, 0.3039, 0.8323], ["Pr", 0.437, 0.8688, 0.6867], ["O", 0.8201, 0.0547, 0.8193], ["O", 0.2323, 0.7899, 0.7064], ["O", 0.1265, 0.7741, 0.2952], ["O", 0.1341, 0.9272, 0.0371], ["O", 0.838, 0.5574, 0.4865], ["O", 0.1621, 0.2742, 0.0907], ["Y", 0.82, 0.7385, 0.8953], ["Pr", 0.6429, 0.6278, 0.6292], ["O", 0.356, 0.3563, 0.9089], ["Y", 0.1343, 0.9436, 0.6608], ["O", 0.6048, 0.7557, 0.2732], ["Y", 0.451, 0.6497, 0.2905], ["O", 0.3016, 0.7162, 0.9721], ["Y", 0.0, 0.0554, 0.4165], ["O", 0.0057, 0.4383, 0.2769], ["O", 0.9583, 0.9811, 0.2464], ["Y", 0.7266, 0.6427, 0.3485], ["Pr", 0.3134, 0.6113, 0.6059], ["Y", 0.2888, 0.8796, 0.3713], ["Y", 0.9205, 0.5603, 0.1495], ["Y", 0.985, 0.8325, 0.1531], ["O", 0.1158, 0.129, 0.5511], ["O", 0.8023, 0.594, 0.746], ["O", 0.4994, 0.2841, 0.0983], ["Pr", 0.3431, 0.8941, 0.0316], ["O", 0.7633, 0.4904, 0.2508], ["O", 0.4127, 0.7646, 0.4614], ["O", 0.7844, 0.5857, 0.0104], ["Pr", 0.484, 0.3842, 0.463], ["Pr", 0.3291, 0.3834, 0.1537], ["Y", 0.1449, 0.4487, 0.4176], ["O", 0.2986, 0.4363, 0.5223], ["O", 0.6819, 0.0347, 0.3289], ["O", 0.56, 0.5654, 0.4253], ["Pr", 0.4068, 0.5605, 0.9075], ["O", 0.6078, 0.9516, 0.5859], ["O", 0.3506, 0.7896, 0.207], ["O", 0.6846, 0.3709, 0.8988], ["O", 0.0845, 0.0691, 0.7817], ["O", 0.6906, 0.824, 0.7987], ["Y", 0.6102, 0.3156, 0.7216], ["Y", 0.9538, 0.5137, 0.6278], ["Y", 0.976, 0.9914, 0.9134], ["O", 0.4709, 0.6807, 0.7269], ["O", 0.2743, 0.5388, 0.2862], ["O", 0.0224, 0.5338, 0.8056], ["O", 0.8511, 0.874, 0.0173], ["O", 0.1026, 0.5936, 0.5271], ["Pr", 0.1513, 0.0885, 0.1506], ["Y", 0.214, 0.6575, 0.1472], ["Pr", 0.433, 0.1865, 0.9395], ["Pr", 0.6476, 0.4231, 0.0998], ["Y", 0.9779, 0.2988, 0.1468], ["O", 0.439, 0.0049, 0.3642], ["O", 0.3524, 0.0791, 0.0953], ["O", 0.3645, 0.2662, 0.3266], ["O", 0.2292, 0.5125, 0.033], ["O", 0.1876, 0.0367, 0.3401], ["O", 0.4908, 0.2238, 0.587], ["O", 0.0432, 0.684, 0.0558], ["O", 0.7829, 0.2693, 0.1175], ["Pr", 0.1304, 0.6948, 0.8548], ["Pr", 0.1447, 0.3974, 0.8999], ["Pr", 0.8105, 0.9033, 0.6398], ["Y", 0.8518, 0.4692, 0.8815], ["O", 0.2531, 0.547, 0.785], ["O", 0.6584, 0.0684, 0.0599], ["O", 0.9266, 0.1998, 0.3116], ["O", 0.6068, 0.1609, 0.8358], ["O", 0.5415, 0.4627, 0.653], ["O", 0.0021, 0.3666, 0.5384], ["Pr", 0.5207, 0.1421, 0.236], ["Pr", 0.9601, 0.2, 0.6675], ["O", 0.6335, 0.2725, 0.363], ["Pr", 0.8295, 0.3637, 0.3969], ["O", 0.4549, 0.9582, 0.8715], ["Y", 0.7812, 0.2084, 0.9353], ["Y", 0.5884, 0.884, 0.4009], ["O", 0.7448, 0.7739, 0.4947], ["O", 0.7565, 0.2931, 0.6022], ["O", 0.3013, 0.9636, 0.567], ["O", 0.4782, 0.5338, 0.1245]]}, "run_times": ["r²SCAN and HSE06 on the channel's crystal in our DFT code (8 atoms): 8 s on 16 vCPUs (Intel Xeon).", "melt, quench and vibrations of the glass with PET-MAD, 6 runs (95 atoms): 1,879 to 1,915 s each on 4 vCPUs (AMD EPYC).", "r²SCAN relaxation of the glass in our DFT code, 6 runs (95 atoms): 164 to 748 s each on 16 vCPUs (AMD EPYC, Intel Xeon).", "levels of the glass in our DFT code, once with HSE06 and twice with dielectric-dependent PBE0, 6 runs (95 atoms): 259 to 414 s each on 16 vCPUs (AMD EPYC).", "melt and quench of the insulator on the channel with PET-MAD, 10 runs (270 atoms): 901 to 5,745 s each on 16 vCPUs (AMD EPYC, Intel Xeon).", "r²SCAN relaxation of the stack in our DFT code, 10 runs (366 atoms): 202 to 767 s each on 16 vCPUs (AMD EPYC, Intel Xeon)."]}